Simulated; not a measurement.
{"formula": "U4Tc7Si6", "space_group": "Im-3m", "property": "surface energy and work function", "of": {"face": "(1 1 1)", "terminations": ["3 Si, with U4Tc6 at 0.30 Å beneath it as cut", "Tc, with 3 Si at 0.89 Å beneath it as cut"]}, "method": {"name": "r²SCAN on a slab", "program": "dft", "known_error": "In our r²SCAN tests on four faces of Fe and Ni, work functions were 0.25 to 1.0 eV too low, and Fe's mean surface energy matched measurement; other magnets' are untested."}, "notes": ["The slab was started in the crystal's magnetic order, and no other was tried at the face.", "Its f electrons can settle in other orbitals than the crystal's, which isn't checked directly. In our tests that moved a metal's surface energy by about 0.1 J/m², and made an oxide's far too high.", "The surface stress is rough: in our test on one face of a metal, it went from 0.8 to 1.9 N/m with the mesh and the thickness.", "The moments are sizes, for each element's outermost atoms, however deep those lie. Each is within a sphere whose radius is about 0.4 of its atom's shortest bond, so a change in that bond at the face changes the value by that alone.", "The cut breaks 12.9 Tc–Si (2.56 Å), 10.3 U–Si (2.94 Å), 10.3 U–Tc (2.90 Å) and 5.2 Tc–Tc (2.90 Å) bonds per nm², for the two new faces together.", "The slab's two sides differ, so its energy and stress are their means, and any pair of numbers is in the order of the terminations.", "The slab is bare and stoichiometric. A learned potential (PET-OMat) chose its cut and starting positions, from which r²SCAN relaxed it, with its middle held. A reconstruction may have been missed, and no other thickness was tried.", "The values leave out spin–orbit coupling.", "The remaining notes are on the crystal's structure and ground state.", "A partly filled 5f shell has several states in r²SCAN, and a calculation can end in one that is up to 0.1 eV per atom above the lowest, with another gap and another ranking of the magnetic orders. In our tests, r²SCAN's volumes for metals with moments on uranium ran from 4% too small to 7% too large.", "DFT can miss strong correlation in the 5f bands of uranium, so the real states at the Fermi level may be quite different.", "r²SCAN can give a metal moments that are too large, or that the real one lacks, and can choose the wrong order."], "caution": "Some of these results are doubtful; see the notes after them.", "structure": {"cell": {"a": 8.198}, "sites": [["U", "8c", 0.25, 0.25, 0.25], ["Tc", "2a", 0, 0, 0], ["Tc", "12d", 0.25, 0, 0.5], ["Si", "12e", 0.3123, 0, 0]], "relaxed_in": "r²SCAN", "starting_structure": "a calculated one from the Materials Project", "slab": {"atoms": 85, "thickness_A": 11.8, "surface_cell": {"a": 11.59, "b": 11.59, "gamma": 60.0}}}, "values": {"mean_surface_energy_J_per_m2": 2.01, "work_function_eV": [3.98, 3.97], "mean_tensile_surface_stress_averaged_over_directions_N_per_m": 1.3, "outer_atoms_move_out_from_slab_middle_A": [{"Si": 0.05}, {"Tc": -0.59}], "moment_within_spheres_of_topmost_atoms_μB": [{"U": 1.78}, {"U": 1.72}], "their_moment_within_spheres_in_the_crystal_μB": [{"U": 0.95}, {"U": 0.95}]}, "ground_state": {"method": "r²SCAN", "program": "dft", "energy_above_hull_meV_per_atom": 0, "magnetic_order": "ferromagnetic"}, "notes_on_the_results": {"notes": ["Those differ slightly, which adds to the error of any difference between the runs, and can by itself fail a check.", "The final run leaves forces of up to 0.20 eV/Å, so the slab isn't fully relaxed.", "The remaining notes are on the crystal's structure and ground state.", "The ground state's moments on uranium are the spins alone, without the orbital moments that spin–orbit coupling brings. The real moments on uranium, and their order, may be quite different, and in many such metals they vanish.", "Spin–orbit coupling takes the ground state's density of states at the Fermi level from 0.49 to 0.72 per eV per atom. So large a change may come from a sharp peak, and is then unreliable.", "Spin–orbit coupling takes the ground state's largest spin moment from 0.98 to 0.58 μB."]}, "run_times": {"this_property": ["The learned potential PET-OMat, first guess at the structure, which DFT may not use (17 atoms): 12 s on 4 vCPUs (AMD EPYC).", "The learned potential PET-OMat, screening and relaxations of candidate slabs, 4 runs: from 53 s (at most 96 atoms, 1 face) to 1.7 min (at most 128 atoms, 1 face) on 16 vCPUs, summing to 5.7 min.", "r²SCAN relaxation in a fixed cell, 5 runs (spin-polarised, cell with vacuum): from 2.5 min (34 atoms, 36 k-points, 5 steps) to 24 min (68 atoms, 18 k-points, 9 steps) on 16 vCPUs, summing to 41 min.", "r²SCAN single point, with its SCF unconverged (85 atoms, 25 k-points, spin-polarised, cell with vacuum): 61 min on 16 vCPUs (AMD EPYC).", "r²SCAN single point (85 atoms, 25 k-points, spin-polarised, cell with vacuum): 3.5 h on 32 vCPUs (Intel Xeon).", "r²SCAN single point, 8 runs (spin-polarised): from 78 s (17 atoms, 768 k-points) to 9.0 min (68 atoms, 32 k-points, cell with vacuum) on 16 vCPUs, summing to 32 min.", "Together these used 148 vCPU-hours.", "These runs were for 5 cuts of its faces together."]}}